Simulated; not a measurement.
{"formula": "Mn2Fe", "space_group": "I4/mmm", "property": "relaxed structure and formation energy", "method": {"name": "r²SCAN", "program": "dft", "known_error": "On magnetic metals in our tests, it missed measured formation enthalpies by 0.08 eV per atom and volumes by 2% on average. Its competing phases and elements may have used one too. Put on one zero, their energies agreed within 0.13 meV per atom in nine of ten, but about one magnetic run in fifty ended in another state."}, "notes": ["A learned potential took the relaxation's first steps, and DFT finished it. No distortion of lower symmetry was looked for, except any that an order of spins or orbitals brings, so the crystal may be unstable against one.", "The hull is built from a list of measured and predicted phases of these elements, in the same method. Most of those were relaxed by a learned potential and then loosely by DFT, which in a few left the potential's cell as it was.", "In our tests the cohesive energies of 22 transition metals missed by 0.4 eV per atom on average, and a compound carries its elements' errors in proportion.", "The states at the Fermi level are averaged over about 0.1 eV.", "The formation energy is relative to antiferromagnetic δ-Mn (lower in r²SCAN than its usual form) and ferromagnetic bcc Fe.", "r²SCAN puts the magnetic metals Cr, Fe and Co too low in energy beside many of their compounds, so one that has been made can seem unstable, most of all where that element is among its competing phases. In our tests, the formation energies of CoSb, Co₂P, Zr₂Co, HfCo₂, FeGe, FeSi and Cr₃Si lay about 0.1 to 0.2 eV per atom above measured ones, but those of Pt's alloys with Cr or Fe (CrPt₃, FePt, FePt₃ and Fe₃Pt) lay about as far below.", "r²SCAN can give a metal moments that are too large, or that the real one lacks, and can choose the wrong order.", "r²SCAN's large moments on Mn made several metals' volumes over 5% too large in our tests."], "caution": "Some of these results are doubtful; see the notes after them.", "structure": {"cell": {"a": 2.974, "c": 8.809}, "sites": [["Mn", "4e", 0, 0, 0.3323], ["Fe", "2a", 0, 0, 0]], "relaxed_in": "r²SCAN", "before_relaxation": {"source": "a calculated one from the Alexandria database", "space_group": "C2/m", "cell": {"a": 9.031, "b": 2.464, "c": 5.846, "beta": 103.94}, "sites": [["Mn", "4i", 0.1351, 0, 0.0266], ["Mn", "4i", 0.193, 0, 0.6406], ["Fe", "4i", 0.4717, 0, 0.6934]]}}, "values": {"formation_energy_eV_per_atom": 0.05, "energy_above_hull_meV_per_atom": 50, "cohesive_energy_eV_per_atom": 3.66, "band_gap_eV": 0.0, "states_at_fermi_level_per_eV_per_atom": 0.72, "unenhanced_sommerfeld_coefficient_mJ_per_K2_per_mol_of_atoms": 1.69, "density_g_per_cm3": 7.06, "volume_Å3_per_atom": 12.99, "magnetic_order": "antiferromagnetic", "kind_of_order_is_decided_in_this_method": true, "net_moment_μB_per_formula_unit": 0.0, "dimensions_of_bonding": 3, "is_polar": false, "nearest_neighbours_Å": {"Mn–Mn": 2.55, "Mn–Fe": 2.57}, "neighbours": {"Mn": "9 Mn (4 at 2.55, 1 at 2.95 and 4 at 2.97 Å) and 5 Fe (4 at 2.57 and 1 at 2.93 Å)", "Fe": "10 Mn (8 at 2.57 and 2 at 2.93 Å) and 4 Fe at 2.97 Å"}, "lowest_mixture_of_other_formulas": [{"formula": "Mn", "share_of_atoms": 0.667}, {"formula": "Fe", "share_of_atoms": 0.333}], "energy_above_that_mixture_meV_per_atom": 50}, "notes_on_the_results": {"notes": ["The crystal's relaxation moved far from the starting structure.", "The crystal's relaxation began in space group C2/m with 6 atoms in the primitive cell, and ended within 0.03 Å of the higher symmetry of space group I4/mmm.", "No other structure of this formula was found to lie lower."]}, "run_times": {"relaxation_and_ground_state": ["The learned potential PET-OMat, first guess at the structure, which DFT may not use (6 atoms): 6 s on 4 vCPUs (Intel Xeon).", "r²SCAN single point (6 atoms, 144 k-points, spin-polarised): 1.8 min on 4 vCPUs (AMD EPYC 9R45).", "r²SCAN single point (6 atoms, 768 k-points, spin-polarised, light settings): 74 s on 16 vCPUs (AMD EPYC).", "r²SCAN relaxation, 6 runs (spin-polarised): from 16 s (12 atoms, 576 k-points, 6 steps) to 72 s (12 atoms, 240 k-points, 8 steps) on 16 vCPUs, summing to 3.5 min.", "r²SCAN relaxation, 5 runs (6 atoms, spin-polarised): from 21 s (525 k-points, 2 steps) to 2.7 min (480 k-points, 13 steps) on 4 vCPUs (Intel Xeon), summing to 7.8 min.", "r²SCAN relaxation, 3 runs (spin-polarised): from 4 s (12 atoms, 225 k-points, 8 steps) to 5 s (6 atoms, 525 k-points, 9 steps) on one H100 GPU, summing to 14 s.", "r²SCAN single point, 36 runs (spin-polarised): from 10 s (6 atoms, 600 k-points, light settings) to 1.8 min (6 atoms, 540 k-points, light settings) on 4 vCPUs, summing to 16 min.", "r²SCAN single point, 25 runs (spin-polarised, light settings): from 5 s (6 atoms, 648 k-points) to 50 s (12 atoms, 270 k-points) on 16 vCPUs, summing to 5.5 min.", "r²SCAN single point, 2 runs (12 atoms, 320 k-points, spin-polarised, light settings): 3 s each on one H100 GPU.", "r²SCAN single point, with its SCF unconverged (6 atoms, 768 k-points, spin-polarised, light settings): 2.4 min on 4 vCPUs (AMD EPYC 9R45).", "r²SCAN single point with band energies (6 atoms, 1,056 k-points, bands at 455 k-points, spin-polarised): 15 s on 4 vCPUs (AMD EPYC 9R05).", "Together these used 4.6 vCPU-hours and 20 s of an H100."]}}